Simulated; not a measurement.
{"formula": "LaAc2NpO8", "space_group": "P2/m", "property": "Bader charges", "method": {"name": "r²SCAN, with Bader's analysis of the density", "program": "our DFT code", "known_error": "In our tests on over 100 crystals, our DFT code's and VASP's mean charges of an element differed by 0.01 e in the median, and by about 0.3 e at most, in perchlorates, where our DFT code's match a calculation with all the electrons."}, "notes": ["Sites are numbered by element in the order of the structure's list, and are given only where an element's atoms differ by 0.05 e or more.", "A Bader charge is not an oxidation state: in a salt it's usually smaller, and in an alloy it also counts how the atoms share the space.", "Our own script averages the atoms' charges, and gives any maximum of the density on a bond between two like atoms of a non-metal or metalloid to those atoms.", "The values leave out spin–orbit coupling.", "The remaining notes are on the crystal's structure and ground state.", "Where empty 5f levels set the gap, that in r²SCAN can be far narrower than a hybrid functional's, and we haven't tested it against measurement.", "With spin–orbit coupling a gap in r²SCAN is usually too narrow, so it needn't be nearer the real one than the gap without."], "structure": {"cell": {"a": 4.125, "b": 7.855, "c": 5.775, "beta": 95.41}, "sites": [["La", "1a", 0, 0, 0], ["Ac", "2l", 0.5, 0.2498, 0.5], ["Np", "1b", 0, 0.5, 0], ["O", "2m", 0.4948, 0, 0.2499], ["O", "2n", 0.4179, 0.5, 0.2013], ["O", "4o", 0.0451, 0.2919, 0.7785]], "relaxed_in": "r²SCAN", "starting_structure": "a calculated one from the Alexandria database"}, "values": {"mean_charges_e": {"La": 2.17, "Ac": 2.29, "Np": 2.9, "O": -1.2}, "charges_of_unlike_sites_e": {"O1": -1.41, "O2": -1.07, "O3": -1.17}, "mean_basin_volumes_Å3": {"La": 18.9, "Ac": 21.1, "Np": 13.4, "O": 14.0}}, "ground_state": {"method": "r²SCAN", "program": "our DFT code", "energy_above_hull_meV_per_atom": 27, "magnetic_order": "none"}, "run_times": {"this_property": ["Our DFT code, r²SCAN single point with Bader charges (12 atoms, 216 k-points): 56 s on 4 vCPUs (Intel Xeon)."]}}